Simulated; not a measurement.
{"formula": "VOCl", "space_group": "Pmmn", "property": "the band gap in LAK, TASK, mTASK or HLE17, semilocal stand-ins for a hybrid", "method": {"name": "a meta-GGA made for gaps, starting from the crystal as relaxed in r²SCAN+U+rVV10 (U = 1 eV on V)", "program": "VASP 6.6.1", "settings": {"functional": "LAK"}, "run_in": "LAK", "in_general": "Each meta-GGA is self-consistent on the ground state's structure and magnetic order, without spin–orbit coupling. In our tests against measured gaps, mean errors for s–p semiconductors and wide-gap insulators were: TASK +0.1 and −0.5 eV, mTASK +0.4 and +0.5, LAK −0.2 and −2.4, HLE17 −0.3 and −1.7, and r²SCAN −0.6 and −2.5. All were low for oxides with empty d shells, and TASK averaged −0.7 in oxides and fluorides. VASP gives the levels, and our own scripts find the band edges. Any check in GPAW calls Libxc through a wrapper of our own for LAK and HLE17, and makes some of its PAW files afresh."}, "values": {"band_gap_in_LAK_in_eV": 1.14, "excess_of_the_least_direct_gap_over_the_band_gap_in_LAK_in_eV": 0.07}, "structure": {"origin_choice": 2, "cell": {"a": 3.31, "b": 3.753, "c": 7.917}, "sites": [["V", "2a", 0.25, 0.25, 0.1166], ["O", "2b", 0.25, 0.75, 0.0457], ["Cl", "2b", 0.25, 0.75, 0.6687]], "relaxed_in": "r²SCAN+U+rVV10 (U = 1 eV on V)", "starting_structure": "a measured one from the Crystallography Open Database"}, "notes_on_the_results": {"notes": ["Band gap in LAK, by VASP, on the structure and in the magnetic order that r²SCAN+U+rVV10 gave: 1.14 eV, indirect. The least direct gap is 1.21 eV. That is in the zone of the magnetic cell, which is twice as large as the crystal's primitive cell and folds its bands. It has no U, but was started by a run in r²SCAN with one, in the ground state's filling of the d orbitals, and kept that filling.", "Band gap in r²SCAN+U+rVV10 itself, by our DFT code in the ground state: 1.56 eV, indirect.", "Moments within atomic spheres in LAK: V 1.50 μB (r²SCAN+U+rVV10 has 1.51)."]}, "run_times": {"this_calculation": ["VASP, LAK ground state and band-edge search, including its r²SCAN+U start (12 atoms, 63 k-points, spin-polarised): 20 min on 16 vCPUs (AMD EPYC)."]}}